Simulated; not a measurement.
{"property": "core-level binding energies and their shifts (XPS)", "surface": "bare C54-TiSi₂(001)", "species": "TiBr4 (titanium tetrabromide), adsorbed whole. Its Ti is bonded to 2 Si and 2 Ti of the surface; 4 of its Br are each bonded to 1 Ti of the surface.", "structure_from": "r²SCAN+rVV10 in our DFT code relaxed it, after a search with a learned potential. It's the lowest structure found in which the adsorbate stays whole, and its reactions, which may lead lower, weren't searched for. In that functional it lies at -4.80 eV from the clean slab and the free adsorbate.", "series": ["Core levels after adsorption of compounds of Ti on bare C54-TiSi₂(001), changing the ligands", "Core levels after adsorption of TiBr4 on bare silicides and aluminides, changing the compound"], "slab": "The slab was cut from the bulk crystal, with 4 atomic layers. The lowest 2 are held at the bulk's places. Here its cell has 33 Ti, 64 Si and 4 Br in all, on 1.57 nm², which makes 0.64 of the added species per nm². This four-layer slab takes a slight (2×1) distortion, which is calculated and not a measured one. The clean face is metastable, as a rearranged form of a slab of 96 atoms lies about 1.1 eV lower in r²SCAN+rVV10.", "definition": "A binding energy is the energy that takes one electron out of that atom's core shell, with the other electrons relaxed and the nuclei held, as in the main line of an X-ray photoelectron spectrum (XPS). It counts from the Fermi level. For a shift from a gas, the clean face's work function is added. A shift is this line less the other, so that a positive one is a higher binding energy. Its initial-state part is the change in the depth of the shell's Kohn–Sham level without a hole, and its final-state part is the rest, which is negative where the hole is better screened. Satellites, multiplets and vibrations are left out.", "method": "Plane-wave PAW DFT in VASP 6.6.1, in r²SCAN, RPBE and PBEsol, all on that one structure, with a cutoff of 450 eV, real-space projectors, Gaussian smearing of 0.15 eV, a Γ-centred 3×3 mesh, and the Coulomb kernel cut off across the vacuum. The PAW files are Ti_sv, Si_GW and Br_GW. Each energy is the difference of two self-consistent total energies, with and without the hole (ΔSCF). The hole is spherical and has no spin, and the rest of the core is frozen. The runs have no spin. The electron goes to the Fermi level. Our own classical correction, for a charge and its mirror image with the calculated dipole, takes out the repulsion of the hole's periodic images. Charges are Bader's, from critic2, and count the hole's own. They're only a rough guide to a shift, since a hole makes its atom's basin swell, and the border between two atoms of one element moves easily. So a species' gain of Bader electrons overstates what the hole draws from the slab, most of all where its atom is bonded to the surface. A bond here is a distance within about 0.4 Å of the sum of two covalent radii.", "scale": "The calculation gives only differences, so each functional is made to match one measured line of each element, which no shift depends on: Ti 2p3/2 at 453.8 eV from the Fermi level in titanium (as given by the X-Ray Data Booklet); Br 3d5/2 at 77.36 eV in HBr gas (as given by Beach, 1985); Si 2p3/2 at 107.1 eV in SiH4 gas (our estimate from the 107.3 eV that Ozaki et al., 2016 give for Si 2p, which we take for the doublet's centre).", "known_errors": "Our lab check was on faces of metals, clean and with atoms or small molecules. r²SCAN missed 19 measured shifts of the substrate's own top atoms by 0.07 eV on average, or 20% of their mean size (RPBE by 0.06 eV and PBEsol by 0.06 eV), and by 0.1 at most, and had the right sign in 15 of the 15 of 0.2 eV or more. It missed 34 binding energies by 0.20 eV on average, or 0.05% (RPBE by 0.26 eV and PBEsol by 0.27 eV), and by 0.7 at most. In a change of those from one species or surface to another it missed by 0.29 eV, or 23% of the changes' mean size. That met our own marks. It had no case like this one, with such a species on this sort of substrate, so these values' errors may be larger. A transition metal's own line in a compound is less sure: r²SCAN missed 6 measured shifts of Ti, Cr, Fe and Co between gases by 0.45 eV on average, or 18% (HSE06 by 0.30 eV). The scale of Ti is set in a metallic crystal, and carries over to other materials less well. On such scales r²SCAN's binding energies of gases were off from measurements by -0.1 to +0.1 eV for Sn, -1.2 to -0.3 eV for Ti, -1.1 to -0.3 eV for Cr, +0.3 to +0.4 eV for Fe and +0.2 to +0.9 eV for Co (at most 0.3%), and no other element was tested. A distance between such a line and another element's has that error too, and shifts between like compounds should be surer. On the molecules by which we chose the PAW files, r²SCAN's shifts differed on average from those of all-electron PySCF, whose whole core relaxes, by 0.09 eV for Ti (3%; 3 molecules; 0.10 eV in the final-state part alone), 0.08 eV for Br (3%; 4 molecules; 0.01 eV in the final-state part alone) and 0.18 eV for Si (7%; 6 molecules; 0.11 eV in the final-state part alone). In tests on Al, Cu or Ru, a line moved by 0.02 eV on average and 0.07 at most with the holes twice as far apart, at the same coverage (6 holes, in PBEsol); by 0.01 eV on average and 0.02 at most with a finer k-mesh (6 holes, in PBEsol); by 0.04 eV on average and 0.14 at most with a cutoff of 600 eV and exact projectors (6 holes, in r²SCAN). At the top of a tall species the holes' distance moved one by 0.11 eV. No thicker slab of a metal was tested. No shift of a surface species from a free molecule was checked against measurements, and such a one also has the error of the face's vacuum level. The lines are for this coverage, and include the field of the species in the other cells. In three PBEsol tests outside metals, a quarter of the coverage moved a line by 0.14 to 0.37 eV, or 14 to 27% of the species' change to the vacuum level. A line also depends on its structure: bonds 0.02 Å shorter moved one molecule's Hf 4f by 0.22 eV.", "doubts_on_the_structure": ["It counts as whole, but has 2 Br–Ti bonds stretched by over 18%, and so has gone part of the way to a reaction."], "substrate": {"about": "Its own lines are of a hole in a supercell of 108 atoms of the bulk crystal, at the slab's calculated lattice. The scales' crystals have lattices of their own, so even a pure metal's line can differ a little from the one that sets its scale.", "binding_energy_eV": {"Ti 2p3/2": {"r²SCAN": 453.35, "RPBE": 453.39, "PBEsol": 453.36}, "Si 2p3/2": {"r²SCAN": 98.97, "RPBE": 99.08, "PBEsol": 99.16}}, "clean_face's_work_function_eV": {"r²SCAN": 3.76, "RPBE": 3.66, "PBEsol": 3.84}, "work_function_with_the_species_in_r²SCAN_eV": 4.28}, "lines": [{"line": "Ti 2p3/2", "atom": "Ti1", "which_is": "Ti in TiBr4, bonded to 4 Br, and to 2 Si and 2 Ti of the surface", "atoms_like_it_with_itself": 1, "bond_lengths_ang": {"Br": [2.52, 2.52, 2.87, 2.87], "surface Si": [2.47, 2.47], "surface Ti": [3.1, 3.1]}, "height_over_the_clean_face's_outermost_heavy_atom_ang": 2.0, "doubt": "So cases with and without spin compare poorly.", "binding_energy_eV": {"RPBE": 454.32, "PBEsol": 454.31}, "shifts": [{"from": "the substrate's own line", "eV": {"RPBE": 0.93, "PBEsol": 0.95}, "initial-state_part_in_r²SCAN_eV": 1.31, "final-state_part_in_r²SCAN_eV": -0.33}, {"from": "free TiBr4's Ti bonded to 4 Br", "eV": {"RPBE": -5.76, "PBEsol": -5.6}, "initial-state_part_in_r²SCAN_eV": -2.93, "final-state_part_in_r²SCAN_eV": -3.12}], "in_r²SCAN": {"bader_charge_without_and_with_the_hole_e": [1.38, 1.01], "species'_gain_of_bader_electrons_with_the_hole": 1.26, "correction_for_the_hole's_images_already_included_eV": 0.0}}, {"line": "Br 3d5/2", "atom": "Br2", "which_is": "Br in TiBr4, bonded to Ti, and to Ti of the surface", "atoms_like_it_with_itself": 2, "bond_lengths_ang": {"Ti": [2.87], "surface Ti": [2.71]}, "height_over_the_clean_face's_outermost_heavy_atom_ang": 2.5, "binding_energy_eV": {"r²SCAN": 68.96, "RPBE": 69.01, "PBEsol": 69.04}, "shifts": [{"from": "free TiBr4's Br bonded to Ti", "eV": {"r²SCAN": -3.33, "RPBE": -3.28, "PBEsol": -3.17}, "initial-state_part_in_r²SCAN_eV": -1.19, "final-state_part_in_r²SCAN_eV": -2.14}], "in_r²SCAN": {"bader_charge_without_and_with_the_hole_e": [-0.64, -0.03], "species'_gain_of_bader_electrons_with_the_hole": 0.53, "correction_for_the_hole's_images_already_included_eV": -0.01}}, {"line": "Br 3d5/2", "atom": "Br3", "which_is": "Br in TiBr4, bonded to Ti, and to Ti of the surface", "atoms_like_it_with_itself": 2, "bond_lengths_ang": {"Ti": [2.52], "surface Ti": [2.58]}, "height_over_the_clean_face's_outermost_heavy_atom_ang": 2.6, "binding_energy_eV": {"r²SCAN": 69.45, "RPBE": 69.48, "PBEsol": 69.49}, "shifts": [{"from": "free TiBr4's Br bonded to Ti", "eV": {"r²SCAN": -2.83, "RPBE": -2.81, "PBEsol": -2.71}, "initial-state_part_in_r²SCAN_eV": -0.82, "final-state_part_in_r²SCAN_eV": -2.01}], "in_r²SCAN": {"bader_charge_without_and_with_the_hole_e": [-0.63, -0.04], "species'_gain_of_bader_electrons_with_the_hole": 0.59, "correction_for_the_hole's_images_already_included_eV": -0.01}}, {"line": "Ti 2p3/2", "atom": "Ti4", "which_is": "surface Ti bonded to 8 Si, and to Br and Ti of the species", "atoms_like_it_with_itself": 2, "bond_lengths_ang": {"Si": "2.58 to 2.85", "species Br": [2.58], "species Ti": [3.1]}, "height_over_the_clean_face's_outermost_heavy_atom_ang": 0.0, "binding_energy_eV": {"r²SCAN": 453.96, "RPBE": 453.94, "PBEsol": 453.91}, "shifts": [{"from": "the substrate's own line", "eV": {"r²SCAN": 0.6, "RPBE": 0.55, "PBEsol": 0.55}, "initial-state_part_in_r²SCAN_eV": 0.9, "final-state_part_in_r²SCAN_eV": -0.3}], "in_r²SCAN": {"bader_charge_without_and_with_the_hole_e": [1.31, 0.9], "correction_for_the_hole's_images_already_included_eV": 0.0}}, {"line": "Si 2p3/2", "atom": "Si5", "which_is": "surface Si bonded to Si and 4 Ti, and to Ti of the species", "atoms_like_it_with_itself": 2, "bond_lengths_ang": {"Si": [2.44], "Ti": [2.55, 2.62, 2.76, 2.8], "species Ti": [2.47]}, "height_over_the_clean_face's_outermost_heavy_atom_ang": -0.1, "binding_energy_eV": {"r²SCAN": 98.97, "RPBE": 99.07, "PBEsol": 99.16}, "shifts": [{"from": "the substrate's own line", "eV": {"r²SCAN": -0.01, "RPBE": -0.01, "PBEsol": 0.0}, "initial-state_part_in_r²SCAN_eV": 0.0, "final-state_part_in_r²SCAN_eV": -0.01}], "in_r²SCAN": {"bader_charge_without_and_with_the_hole_e": [-0.59, -1.14], "correction_for_the_hole's_images_already_included_eV": 0.0}}, {"line": "Ti 2p3/2", "atom": "Ti6", "which_is": "surface Ti bonded to 8 Si, and to Br of the species", "atoms_like_it_with_itself": 2, "bond_lengths_ang": {"Si": "2.60 to 2.85", "species Br": [2.71]}, "height_over_the_clean_face's_outermost_heavy_atom_ang": 0.1, "binding_energy_eV": {"r²SCAN": 454.07, "RPBE": 454.04, "PBEsol": 454.01}, "shifts": [{"from": "the substrate's own line", "eV": {"r²SCAN": 0.72, "RPBE": 0.65, "PBEsol": 0.65}, "initial-state_part_in_r²SCAN_eV": 1.04, "final-state_part_in_r²SCAN_eV": -0.32}], "in_r²SCAN": {"bader_charge_without_and_with_the_hole_e": [1.31, 0.91], "correction_for_the_hole's_images_already_included_eV": 0.0}}], "agreement_of_the_functionals": {"shifts_whose_sign_they_agree_on": 6, "shifts_whose_sign_they_disagree_on": 0, "other_shifts_within_0.1_eV_of_zero_in_one_or_more": 1, "their_mean_span": "0.13 eV, or 6% of the shifts' mean size"}, "clean_face's_top_atoms'_binding_energies_in_r²SCAN_eV": ["Si bonded to 2 Si and 4 Ti, 0.1 Å deep: 99.04", "Ti bonded to 8 Si, 0.1 Å deep: 453.74", "Ti bonded to 10 Si, 2.2 Å deep: 453.35", "Ti bonded to 10 Si, 2.1 Å deep: 453.68", "Si bonded to 2 Si and 5 Ti, 2.2 Å deep: 99.11"], "structure": {"about": "In Å, with z along the outward normal. The atoms with lines are numbered, and the rest of the species and the slab's nearest atoms follow.", "cell_ang": [[12.547, 0.0, 0.0], [-1.763, 12.492, 0.0], [0.0, 0.0, 20.0]], "atoms": ["Ti1 0.00 0.00 0.00", "Br2 -2.74 0.73 0.47", "Br3 0.55 2.39 0.58", "Ti4 -0.45 -2.33 -2.00", "Si5 1.31 -0.15 -2.10", "Ti6 -3.99 0.77 -1.93", "Br -0.55 -2.39 0.58", "Br 2.74 -0.73 0.47", "Si 0.90 1.05 -4.19", "Si -1.30 0.15 -2.10", "Ti 1.79 -1.57 -4.16", "Si -0.90 -1.05 -4.19", "Ti 0.45 2.33 -2.00", "Si 0.01 -3.67 -4.17", "Si -3.23 -1.71 -2.16", "Si -4.86 3.24 -2.10", "Si -3.57 -0.50 -4.21", "Si -4.49 2.06 -4.19", "Si 3.23 1.71 -2.16", "Ti 3.99 -0.76 -1.94", "Si -5.85 -1.21 -2.03", "Si -6.70 1.21 -2.03", "Si -2.14 -4.56 -2.12", "Si 0.44 -5.01 -2.04", "Si 2.29 -3.05 -2.16", "Si -2.29 3.05 -2.16", "Si 3.57 0.50 -4.21", "Ti -1.78 1.57 -4.16", "Ti -2.71 -3.13 -4.18", "Ti -6.27 0.00 -4.24"]}, "run_times": ["the ground state of a slab in VASP, in PBEsol and then RPBE and then r²SCAN (101 atoms): 3,017 s on 16 vCPUs (Intel Xeon).", "a core hole of a slab in VASP, in PBEsol and then RPBE and then r²SCAN, 6 runs (101 atoms): 2,816 to 3,919 s each on 16 vCPUs (AMD EPYC, Intel Xeon)."]}